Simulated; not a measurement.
{"reaction": "GeF4(thf) → GeF4 + THF", "what": "Loss of thf from tetrafluoro(tetrahydrofuran)germanium as a neutral molecule, in the gas", "ligands": {"thf": "tetrahydrofuran"}, "about": "Each species is calculated as one uncharged molecule in vacuum, in its lowest form found, whatever its form in a real solid, liquid or vapour. Molecules are chosen to fill series, and some have never been made.", "series": ["Loss of thf from MF4(thf) as a neutral molecule, in the gas", "Loss of L from GeF4L as a neutral molecule, in the gas"], "method": {"program": "The DFT code, in Gaussian basis sets, with all electrons and scalar relativity (X2C).", "structures": "Shapes, conformers and spins were searched with the learned potential OrbMol-v2. The lowest few of each spin were then relaxed in PBE0-D3(BJ), which also gave the harmonic vibrations. That used x2c-TZVPPall on C and H, and the energies' basis on other atoms.", "energies": "Single points on those structures, each with a search for lower electronic states, in x2c-TZVPPall (quadruple zeta from K on) with added diffuse functions, and with no counterpoise correction. Open shells are unrestricted, and so is a singlet where that lowers it. Each species has the spin that is lowest in ωB97M-V, which is the main method. ωB97M(2) is a double hybrid.", "CCSD(T)": "On restricted Hartree–Fock orbitals, in x2c-TZVPPall, plus MP2's change on going to x2c-QZVPPall with added diffuse functions. Hf to Hg instead have cc-pwCVTZ-PP and cc-pwCVQZ-PP, with core potentials. The valence is correlated, with any shells just under it, and the rest is frozen. It isn't extrapolated to a complete basis.", "thermal_terms": "An ideal gas at 1 bar, of rigid rotors with PBE0-D3(BJ)'s unscaled harmonic vibrations. The entropy of modes under about 100 cm⁻¹ is damped by Grimme's formula. Only one conformer counts, so entropies and free energies of floppy molecules are rough. All the methods share these terms, and the spin–orbit shift.", "charges_and_bond_orders": "Intrinsic charges and spin populations come from the DFT code's own form of intrinsic atomic orbitals, and bond orders are Wiberg–Mayer indices in similar orbitals.", "spin_orbit_coupling": "Only degenerate radicals' first-order lowering is counted, from their PBE0 orbitals, or for a free atom from the DFT code's built-in PBE atom."}, "check_against_measurements": "This reaction counts as unchecked, as the check had too few cases like it. On 25 measured binding enthalpies of neutral ligands (mostly CO on transition metals, and amines and ethers on group 13), ωB97M-V is off by a mean of 13 kJ/mol (12%), and misses the marks that were set beforehand.", "check_of_the_search": "Of 139 random reactions that were searched again, with 2.5 times the effort and other random starts, 0 of 263 species and 2 of 32 saddles came out over 4 kJ/mol lower. The largest fall in a barrier was 41 kJ/mol (13%). The reaction enthalpies moved by a mean of 0.1 kJ/mol (0.04%). That leaves out 1 whose repeat hadn't ended.", "products_less_reactants": {"enthalpy_at_298_K_kJ_per_mol": {"ωB97M-V": 58.0, "PBE0-D3(BJ)": 48.9, "r²SCAN-D4": 59.6, "ωB97M(2)": 55.4, "CCSD(T)": 55.1}, "agreement": "The 5 values agree on its sign. They span 11 kJ/mol, or 19% of ωB97M-V's.", "its_parts_kJ_per_mol": {"ωB97M-V electronic energy": 65.3, "spin–orbit shift": 0.0, "PBE0-D3(BJ) zero-point energy": -7.3, "heating to 298 K": -0.1}, "PBE0-D3(BJ)_entropy_at_298_K_J_per_mol_K": 154, "ωB97M-V_Gibbs_energy_at_1_bar_kJ_per_mol": {"298 K": 12, "500 K": -20, "700 K": -52}, "D3(BJ)_dispersion's_part_of_PBE0's_value_kJ_per_mol": 12.7}, "the_broken_bond_in_PBE0-D3(BJ)": {"ligand": "thf", "distances_Å": {"Ge–O": 2.112}, "bond_order": 0.31, "relaxed_force_constant_N_per_m": 58, "ligand's_intrinsic_charge_e": 0.21, "ligand's_Bader_charge_e": 0.11, "electronic_energy_to_part_the_unrelaxed_fragments_kJ_per_mol": 117, "their_relaxation_afterwards_kJ_per_mol": {"the rest": -57, "the ligand": -4}}, "ceilings_on_the_rate": {"method": "A rough ceiling, as no path was searched: the equilibrium constant, times the rate at which the two products would rejoin if every collision of hard spheres 5 Å across did so, and at most kT/h. A barrier to rejoining, a change of spin or the need to line up makes the real rate lower, perhaps by powers of ten. It's the forward rate alone, in the high-pressure limit, so a small molecule at a reactor's pressure can be far slower, and a surface far faster. The rates aren't checked against measurements, and an error of 10 kJ/mol changes one 8-fold at 300 °C. The methods share their entropies, whose error can be tenfold too, and isn't in the spread.", "200 °C": {"log10_of_the_rate_per_s": {"ωB97M-V": 11.5, "PBE0-D3(BJ)": 12.5, "r²SCAN-D4": 11.3, "ωB97M(2)": 11.8, "CCSD(T)": 11.8}, "spread_across_methods_in_powers_of_ten": 1.2, "in_ωB97M-V": {"set_by": "the products' parting", "ΔH_kJ_per_mol": 55, "log10_of_the_prefactor_of_exp(−ΔH/RT)_per_s": 17.6}}, "300 °C": {"log10_of_the_rate_per_s": {"ωB97M-V": 12.6, "PBE0-D3(BJ)": 13.1, "r²SCAN-D4": 12.4, "ωB97M(2)": 12.8, "CCSD(T)": 12.9}, "spread_across_methods_in_powers_of_ten": 0.6, "at the cap that kT/h sets": ["PBE0-D3(BJ)"], "in_ωB97M-V": {"set_by": "the products' parting", "ΔH_kJ_per_mol": 54, "log10_of_the_prefactor_of_exp(−ΔH/RT)_per_s": 17.5}}, "400 °C": "In every method it's at the cap that kT/h sets, 10^13.1 per s, so the energies don't limit it."}, "species": [{"species": "GeF4(thf)", "name": "tetrafluoro(tetrahydrofuran)germanium", "formula": "C4H8F4GeO", "spin": "singlet", "starts_relaxed": {"by the learned potential": 40, "by DFT, until clearly higher": 3}, "in_PBE0-D3(BJ)": {"bonds_to_the_centre": [{"ligand": "F", "count": 4, "distances_Å": {"Ge–F": 1.715}, "bond_order": 0.66, "relaxed_force_constant_N_per_m": 435, "ligand's_intrinsic_charge_e": -0.54}, {"ligand": "thf", "count": 1, "distances_Å": {"Ge–O": 2.112}, "bond_order": 0.31, "relaxed_force_constant_N_per_m": 58, "ligand's_intrinsic_charge_e": 0.21}], "angles_degrees": {"F–Ge–F": [98, 116, 117, 121], "F–Ge–O": [82, 83, 179]}, "centre's_charge_e": {"intrinsic": 1.95, "Bader": 2.73}, "dipole_moment_D": 6.74, "highest_filled_level_eV": -8.98, "orbital_gap_eV": 8.06, "zero_point_energy_kJ_per_mol": 340.4, "entropy_at_298_K_J_per_mol_K": 447, "strongest_harmonic_infrared_bands_[cm⁻¹,km/mol]": [[299, 73], [718, 152], [742, 105], [756, 106], [1076, 84]], "atoms_Å": "Ge 0.000 0.000 0.000; F 0.655 -0.345 1.547; F 0.626 -0.902 -1.310; F -1.486 -0.841 0.172; F -0.651 1.563 -0.237; C 4.028 1.076 0.545; C 3.510 2.503 0.423; C 2.014 2.295 0.453; O 1.813 1.052 -0.261; C 3.051 0.295 -0.310; H 3.975 0.741 1.582; H 5.054 0.958 0.199; H 3.847 3.154 1.229; H 3.814 2.946 -0.527; H 1.642 2.174 1.473; H 1.433 3.058 -0.058; H 2.857 -0.711 0.056; H 3.350 0.244 -1.357"}}, {"species": "GeF4", "name": "germanium tetrafluoride", "formula": "F4Ge", "spin": "singlet", "starts_relaxed": {"by the learned potential": 16, "by DFT, until clearly higher": 3}, "in_PBE0-D3(BJ)": {"bonds_to_the_centre": [{"ligand": "F", "count": 4, "distances_Å": {"Ge–F": 1.686}, "bond_order": 0.72, "relaxed_force_constant_N_per_m": 540, "ligand's_intrinsic_charge_e": -0.51}], "angles_degrees": {"F–Ge–F": [109]}, "centre's_charge_e": {"intrinsic": 2.05, "Bader": 2.73}, "dipole_moment_D": 0.0, "highest_filled_level_eV": -12.75, "orbital_gap_eV": 10.66, "zero_point_energy_kJ_per_mol": 25.7, "entropy_at_298_K_J_per_mol_K": 303, "strongest_harmonic_infrared_bands_[cm⁻¹,km/mol]": [[265, 124], [795, 334]], "atoms_Å": "Ge 0.000 0.000 0.000; F 1.228 -0.919 -0.701; F 0.504 1.603 0.133; F -0.352 -0.608 1.533; F -1.380 -0.076 -0.965"}}, {"species": "THF", "name": "tetrahydrofuran", "formula": "C4H8O", "smiles": "C1CCOC1", "spin": "singlet"}], "run_times": ["search over shapes, conformers and spins, with the learned potential OrbMol-v2, 3 runs (5 to 18 atoms): 15 to 132 s each on 4 vCPUs (AMD EPYC).", "PBE0-D3(BJ) relaxations and vibrations, in the DFT code (18 atoms): 300 s on 8 vCPUs (AMD EPYC).", "single points in four functionals, with PBE0's charges and bond orders, in the DFT code (18 atoms): 115 s on 8 vCPUs (AMD EPYC).", "PBE0-D3(BJ) relaxations and vibrations, in the DFT code, 2 runs (5 to 13 atoms): 22 to 91 s each on 4 vCPUs (AMD EPYC).", "single points in four functionals, with PBE0's charges and bond orders, in the DFT code, 2 runs (5 to 13 atoms): 18 to 46 s each on 4 vCPUs (AMD EPYC).", "CCSD(T) in a triple-zeta basis, and MP2 in a quadruple-zeta one, in the DFT code (18 atoms): 465 s on 32 vCPUs (AMD EPYC).", "CCSD(T) in a triple-zeta basis, and MP2 in a quadruple-zeta one, in the DFT code (5 atoms): 12 s on 8 vCPUs (AMD EPYC).", "CCSD(T) in a triple-zeta basis, and MP2 in a quadruple-zeta one, in the DFT code (13 atoms): 18 s on 16 vCPUs (AMD EPYC).", "PBE0-D3(BJ) single points of the two unrelaxed fragments, in the DFT code (5 atoms): 9 s on 4 vCPUs (AMD EPYC)."]}